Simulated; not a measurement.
{"formula": "NbW4Cr", "space_group": "P4/mmm", "property": "electric field gradients and quadrupole couplings", "method": {"name": "r²SCAN", "program": "dft", "known_error": "In our tests on 74 crystals, 83 quadrupole couplings of various elements lay typically 10% from the measured ones, and within 25% four times in five, though small ones can be far off."}, "notes": ["The gradients are for atoms at rest. Vzz is the tensor's principal value of largest size. A coupling is the size of eQVzz/h, for the isotope's tabulated quadrupole moment Q (Stone, IAEA, INDC(NDS)-0833, 2021). A site's number counts its element's sites in the structure's order.", "Spin–orbit coupling is left out, which can move the gradients at and beside W. In our tests it moved some heavy elements' by next to nothing, and Bi's in Bi₂Se₃ by over half.", "We haven't compared a gradient at W1 and W2 with measurement, so the known error doesn't cover it.", "The remaining notes are on the crystal's structure and ground state.", "r²SCAN puts the magnetic metals Cr, Fe and Co too low in energy beside many of their compounds, so one that has been made can seem unstable, most of all where that element is among its competing phases."], "caution": "Some of these results are doubtful; see the notes after them.", "values": {"sites": {"Nb": {"Vzz_1e21_V_per_m2": 3.3, "asymmetry": 0.0, "Vzz_axis": "along c", "isotope": "93Nb", "quadrupole_coupling_size_MHz": 25.5, "highest_NQR_line_MHz": 4.26}, "W1": {"Vzz_1e21_V_per_m2": -5.9, "asymmetry": 0.0}, "W2": {"Vzz_1e21_V_per_m2": 4.73, "asymmetry": 0.0}, "Cr": {"Vzz_1e21_V_per_m2": -1.63, "asymmetry": 0.0, "isotope": "53Cr", "quadrupole_coupling_size_MHz": 5.93, "highest_NQR_line_MHz": 2.96}}}, "structure": {"cell": {"a": 3.138, "c": 9.447}, "sites": [["Nb", "1a", 0, 0, 0], ["W", "2g", 0, 0, 0.3429], ["W", "2h", 0.5, 0.5, 0.1761], ["Cr", "1d", 0.5, 0.5, 0.5]], "relaxed_in": "r²SCAN", "starting_structure": "a calculated one from the Alexandria database"}, "ground_state": {"method": "r²SCAN", "program": "dft", "energy_above_hull_meV_per_atom": 106, "magnetic_order": "none"}, "notes_on_the_results": {"notes": ["By Löwdin's projections, Nb's d orbitals hold 4.39 electrons, and dxy + dx²−y² − (dxz + dyz)/2 − dz² is +0.05, with z along the axis of Vzz. These counts move charge from anions to cations, so they compare only between sites with like neighbours, and to about 0.03 electron. A positive imbalance makes Vzz more positive, but uneven p orbitals, which aren't counted, often outweigh it.", "At W1, W2 and Cr, a coarser mesh of k-points may change the gradient by up to a quarter, or by 0.04 × 10²¹ V/m² where it is small."]}, "run_times": {"this_property": ["r²SCAN single point with electric field gradients (6 atoms, 4,056 k-points): 9 s on 16 vCPUs (AMD EPYC).", "r²SCAN single point with electric field gradients (6 atoms, 1,960 k-points): 17 s on 4 vCPUs (Intel Xeon).", "r²SCAN single point (6 atoms, 968 k-points): 15 s on 4 vCPUs (Intel Xeon).", "Together these used 4.5 vCPU-minutes."]}}